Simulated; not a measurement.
{"formula": "Mg8Pt2Ag", "space_group": "C2/m", "property": "Bader charges", "method": {"name": "r²SCAN, with Bader's analysis of the density", "program": "our DFT code", "known_error": "In our tests on over 100 crystals, our DFT code's and VASP's mean charges of an element differed by 0.01 e in the median, and by about 0.3 e at most, in perchlorates, where our DFT code's match a calculation with all the electrons."}, "notes": ["Sites are numbered by element in the order of the structure's list, and are given only where an element's atoms differ by 0.05 e or more.", "A Bader charge is not an oxidation state: in a salt it's usually smaller, and in an alloy it also counts how the atoms share the space.", "Our own script averages the atoms' charges, and gives any maximum of the density on a bond between two like atoms of a non-metal or metalloid to those atoms.", "Electrons between the atoms, as in an electride, count as an atom's unless the density has a maximum there.", "The values leave out spin–orbit coupling."], "structure": {"cell": {"a": 8.011, "b": 11.667, "c": 4.921, "beta": 104}, "sites": [["Mg", "4g", 0, 0.2432, 0], ["Mg", "4i", 0.3692, 0, 0.1812], ["Mg", "8j", 0.1909, 0.1299, 0.5807], ["Pt", "4h", 0, 0.3204, 0.5], ["Ag", "2a", 0, 0, 0]], "relaxed_in": "r²SCAN", "starting_structure": "a calculated one from the Alexandria database"}, "values": {"mean_charges_e": {"Mg": 1.39, "Pt": -4.06, "Ag": -3.0}, "charges_of_unlike_sites_e": {"Mg1": 1.46, "Mg2": 1.33, "Mg3": 1.38}, "mean_basin_volumes_Å3": {"Mg": 8.7, "Pt": 51.8, "Ag": 50.2}}, "ground_state": {"method": "r²SCAN", "program": "our DFT code", "energy_above_hull_meV_per_atom": 89, "magnetic_order": "none"}, "run_times": {"this_property": ["Our DFT code, r²SCAN single point with Bader charges (11 atoms, 441 k-points): 22 s on 16 vCPUs (Intel Xeon)."]}}